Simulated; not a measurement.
{"formula": "ScTaAl2", "space_group": "P4/mmm", "property": "plasma frequency and Fermi velocity", "method": {"name": "r²SCAN", "program": "The DFT code and BoltzTraP2 26.3.1", "known_error": "In our tests on 28 metals, its plasma frequencies missed the measured ones by 13% in the median and were mostly too high, most of all in the magnets Fe and FeSn, at 1.7 and 2.6 times the measured."}, "notes": ["BoltzTraP2 interpolated the bands from 162 irreducible k-points. The sums over the Fermi surface are at 300 K, without spin–orbit coupling. The plasma frequency is Drude's, unscreened. All electrons are taken to have one mean free path λ, which isn't calculated. Correlations that make electrons heavier are left out.", "These are the figures of the magnetic order that is given, and can change much with that order.", "The remaining notes are on the crystal's structure and ground state.", "r²SCAN can give a metal moments that are too large, or that the real one lacks, and can choose the wrong order."], "caution": "The crystal's structure or ground state is in some doubt; see the notes after the results.", "values": {"plasma_frequency_eV": 3.96, "rms_fermi_velocity_1e5_m_per_s": 5.31, "resistivity_times_mean_free_path_1e-16_ohm_m2": 17.8, "lowest_plasma_frequency_eV": 2.54, "highest_plasma_frequency_eV": 4.51, "resistivity_times_mean_free_path_along_best_axis_1e-16_ohm_m2": 13.8, "resistivity_times_mean_free_path_along_worst_axis_1e-16_ohm_m2": 42.5}, "structure": {"cell": {"a": 2.889, "c": 8.499}, "sites": [["Sc", "1a", 0, 0, 0], ["Ta", "1b", 0, 0, 0.5], ["Al", "2h", 0.5, 0.5, 0.2618]], "relaxed_in": "r²SCAN", "starting_structure": "a calculated one from the Alexandria database"}, "ground_state": {"method": "r²SCAN", "program": "dft", "energy_above_hull_meV_per_atom": 73, "magnetic_order": "antiferromagnetic", "kind_of_order_is_decided_in_this_method": false}, "notes_on_the_results": {"notes": ["The plasma frequency is 4.51 eV in the ab plane and 2.54 along c, with a root mean square of 3.96. On their own k-mesh, these sums have 0.38 states per eV and atom at the Fermi level.", "The resistivity times λ is 13.8 × 10⁻¹⁶ Ω m² in the ab plane and 42.5 along c, with a harmonic mean of 17.8.", "The remaining notes are on the crystal's structure and ground state.", "The magnetic order is undecided, since the lowest states are too close to rank with confidence."]}, "run_times": {"this_property": ["r²SCAN single point with band energies, 3 runs (8 atoms, 1,536 k-points, spin-polarised): from 13 s (bands at 320 k-points) to 16 s (bands at 162 k-points) on 16 vCPUs (AMD EPYC), summing to 44 s.", "BoltzTraP2, band interpolation and Boltzmann transport, 2 runs (8 atoms, 10 bands): 9 s (70 irreducible k-points) and 11 s (162 irreducible k-points) on 4 vCPUs (AMD EPYC).", "Together these used 13 vCPU-minutes."]}}